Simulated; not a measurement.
{"material": "amorphous La₀.₆Ca₀.₄O₁.₃ on Ge", "family": "amorphous insulators on silicon, germanium and other cubic channels", "design": {"channel": "Ge", "host": "La", "guest": "Ca", "share": 0.4, "nitrogen": 0}, "what": "one periodic stack of amorphous La₀.₆Ca₀.₄O₁.₃ and Ge(001), with two interfaces", "formula": "Ca20La30Ge88O81", "method": "A stack is periodic, with two abrupt interfaces on Ge(001), and has no native oxide, interlayer, hydrogen or fixed charge. The insulator has just enough extra anions to take the electrons of the faces' cut bonds. The insulator was melted and quenched between the faces by the learned potential PET-MAD, with every mass set to 25 u, under restraints that keep the channel whole, its back bonds free of anions, the anions apart and the film unpolarised. Then r²SCAN relaxed it for up to about eight steps at one k-point, with the channel's inner planes held, and lined up the two sides by the potentials at their atoms. The insulator's edges are medians over 6 cells of the glass alone, which PET-MAD quenched and r²SCAN relaxed. They are from PBE0 with 1/ε∞ of exact exchange, in one snapshot of PET-MAD's zero-point and 300 K vibrations. The channel's edges are HSE06's at r²SCAN's lattice, with the valence edge raised as spin–orbit coupling raises r²SCAN's. The code is our DFT code, but for the channel's lattice and spin–orbit shift and the glass's ε∞, which are VASP's.", "check_against_measurements": {"summary": "This method failed its check, against internal photoemission from one group on 12 channels and photoemission from seven groups on silicon. Between channels, a change in the insulator's conduction edge over the channel's valence edge was 0.68 eV off (root mean square), where 0.5 was allowed and predicting no change gives 0.70. A change of insulator was 0.69 eV off for electrons, against 0.64, and 0.87 for holes, against 0.92. Without silica, both were about twice as far off as predicting no change. Against internal photoemission, the conduction edges of insulators other than silica lay 0.5 eV too low on silicon, on average, and 0.5 eV too high on germanium. Barriers for holes were 0.7 eV too high on average, and Al₂O₃'s and HfO₂'s on silicon 0.9 to 2.3 eV too high. Nine of the alloy channels weren't compared, SiGe among them. The channel's gap, which the barrier for electrons subtracts, is unchecked, as are the density, the permittivity and the bonds.", "properties": {}}, "caveats": ["The potential feels no long-range field, and it sets where the ions near the interface end up, and so the interface's dipole. Melting eight pairs again in r²SCAN moved their mean barriers by up to 0.7 eV, and the standard errors leave that out.", "A stack has a gap if r²SCAN gives it over 0.3 eV at its one k-point. The others are averaged in, and the mean is unsound if they are the majority.", "By our own rule, a cell is partly crystallised if its cations' strongest Bragg peak is over half a perfect crystal's. Glassy ones have 0.15 to 0.4 of it, and some lie between.", "The hybrid's gaps of these glasses can miss those of real films by about 2 eV either way. Silica's is 9.9 eV against a measured 8.9 (Afanas'ev and Stesmans, 2000)."], "against_photoemission": "This very pair wasn't compared. In the check's Hf₂La₂O₇ on Ge, the insulator's conduction edge over the channel's valence edge is 0.71 eV above one group's measured value, and the barrier for holes is 0.65 eV below what follows from that group's gap of the insulator. This design may miss by another amount.", "this_stack": {"electron_barrier_ev": 2.225, "hole_barrier_ev": 2.141, "r2scan_gap_at_one_k_point_ev": 1.021}, "mean_of_all_stacks": {"electron_barrier_ev": 2.456, "hole_barrier_ev": 1.91, "percent_with_a_gap": 80.0}, "partly_crystallised": false, "strongest_bragg_peak_of_the_cations": 0.24, "mean_atom_of_the_channel_faces": {"bonds_to_insulator_anions": 2.062, "bonds_to_insulator_cations": 0.0, "bonds_along_the_face": 0.0, "share_with_under_four_bonds": 0.0}, "largest_force_left_ev_angstrom": 0.13, "quench_ps": 13.8, "structure_from_learned_potential": {"lattice_angstrom": [[11.361, 0.0, 0.0], [0.0, 11.361, 0.0], [0.0, 0.0, 34.755]], "sites_fractional": [["Ge", 0.0278, 0.0163, 0.4125], ["Ge", 0.2436, 0.2435, 0.4063], ["Ge", 0.0119, 0.5213, 0.4048], ["Ge", 0.231, 0.7204, 0.4098], ["Ge", 0.5221, 0.0154, 0.4052], ["Ge", 0.7541, 0.2314, 0.4069], ["Ge", 0.5541, 0.5057, 0.4106], ["Ge", 0.7331, 0.7437, 0.4071], ["Ge", 0.1275, 0.3803, 0.3672], ["Ge", 0.379, 0.1277, 0.3671], ["Ge", 0.1319, 0.8733, 0.3703], ["Ge", 0.385, 0.6112, 0.3726], ["Ge", 0.6453, 0.3721, 0.3659], ["Ge", 0.8874, 0.1155, 0.3678], ["Ge", 0.6214, 0.8715, 0.3651], ["Ge", 0.8787, 0.639, 0.3667], ["Ge", 0.0024, 0.2512, 0.3275], ["Ge", 0.2532, 0.9999, 0.3279], ["Ge", 0.0047, 0.7584, 0.3268], ["Ge", 0.2551, 0.5007, 0.3276], ["Ge", 0.5043, 0.2542, 0.3272], ["Ge", 0.7524, 0.9986, 0.3271], ["Ge", 0.4939, 0.7449, 0.3278], ["Ge", 0.7591, 0.5068, 0.3265], ["Ge", 0.125, 0.125, 0.286], ["Ge", 0.375, 0.375, 0.286], ["Ge", 0.125, 0.625, 0.286], ["Ge", 0.375, 0.875, 0.286], ["Ge", 0.625, 0.125, 0.286], ["Ge", 0.875, 0.375, 0.286], ["Ge", 0.625, 0.625, 0.286], ["Ge", 0.875, 0.875, 0.286], ["Ge", 0.0, 0.0, 0.2452], ["Ge", 0.25, 0.25, 0.2452], ["Ge", 0.0, 0.5, 0.2452], ["Ge", 0.25, 0.75, 0.2452], ["Ge", 0.5, 0.0, 0.2452], ["Ge", 0.75, 0.25, 0.2452], ["Ge", 0.5, 0.5, 0.2452], ["Ge", 0.75, 0.75, 0.2452], ["Ge", 0.125, 0.375, 0.2043], ["Ge", 0.375, 0.125, 0.2043], ["Ge", 0.125, 0.875, 0.2043], ["Ge", 0.375, 0.625, 0.2043], ["Ge", 0.625, 0.375, 0.2043], ["Ge", 0.875, 0.125, 0.2043], ["Ge", 0.625, 0.875, 0.2043], ["Ge", 0.875, 0.625, 0.2043], ["Ge", 0.0, 0.25, 0.1634], ["Ge", 0.25, 0.0, 0.1634], ["Ge", 0.0, 0.75, 0.1634], ["Ge", 0.25, 0.5, 0.1634], ["Ge", 0.5, 0.25, 0.1634], ["Ge", 0.75, 0.0, 0.1634], ["Ge", 0.5, 0.75, 0.1634], ["Ge", 0.75, 0.5, 0.1634], ["Ge", 0.125, 0.125, 0.1226], ["Ge", 0.375, 0.375, 0.1226], ["Ge", 0.125, 0.625, 0.1226], ["Ge", 0.375, 0.875, 0.1226], ["Ge", 0.625, 0.125, 0.1226], ["Ge", 0.875, 0.375, 0.1226], ["Ge", 0.625, 0.625, 0.1226], ["Ge", 0.875, 0.875, 0.1226], ["Ge", 0.0077, 0.9949, 0.0805], ["Ge", 0.2465, 0.2578, 0.0805], ["Ge", 1.0, 0.5023, 0.0778], ["Ge", 0.2564, 0.7484, 0.0783], ["Ge", 0.4947, 0.0066, 0.0801], ["Ge", 0.7491, 0.2522, 0.0804], ["Ge", 0.4941, 0.5082, 0.0808], ["Ge", 0.751, 0.7505, 0.0819], ["Ge", 0.1331, 0.3842, 0.0346], ["Ge", 0.3639, 0.1332, 0.0382], ["Ge", 0.1388, 0.8812, 0.0343], ["Ge", 0.3632, 0.6122, 0.0344], ["Ge", 0.6262, 0.3873, 0.0402], ["Ge", 0.8813, 0.1246, 0.0431], ["Ge", 0.6286, 0.8808, 0.0426], ["Ge", 0.872, 0.6309, 0.0376], ["Ge", 0.0138, 0.2349, 0.0013], ["Ge", 0.2344, 0.0372, 0.9871], ["Ge", 0.9857, 0.772, 0.9975], ["Ge", 0.241, 0.4659, 0.9741], ["Ge", 0.4798, 0.28, 0.002], ["Ge", 0.7701, 0.9894, 0.002], ["Ge", 0.5162, 0.7438, 0.004], ["Ge", 0.7252, 0.5276, 0.9949], ["O", 0.5285, 0.4341, 0.4554], ["O", 0.2883, 0.0535, 0.5102], ["O", 0.2942, 0.2732, 0.4528], ["O", 0.387, 0.3891, 0.9766], ["Ca", 0.5282, 0.0029, 0.9405], ["O", 0.12, 0.6177, 0.4291], ["O", 0.2499, 0.7647, 0.7459], ["O", 0.7738, 0.4149, 0.6459], ["O", 0.1296, 0.1376, 0.4194], ["O", 0.5421, 0.2923, 0.6763], ["O", 0.4782, 0.8205, 0.9613], ["La", 0.784, 0.3598, 0.7517], ["La", 0.3009, 0.9575, 0.8678], ["O", 0.5523, 0.6598, 0.8032], ["Ca", 0.6744, 0.349, 0.4947], ["O", 0.279, 0.8278, 0.626], ["Ca", 0.0341, 0.7213, 0.5818], ["La", 0.3733, 0.5599, 0.4804], ["O", 0.4005, 0.8871, 0.8067], ["Ca", 0.1033, 0.3746, 0.7379], ["O", 0.2616, 0.2657, 0.709], ["Ca", 0.5835, 0.8433, 0.8356], ["La", 0.9299, 0.5722, 0.6791], ["O", 0.6555, 0.2875, 0.8736], ["Ca", 0.2508, 0.3998, 0.6609], ["O", 0.8899, 0.1941, 0.8994], ["O", 0.7753, 0.1535, 0.7122], ["O", 0.445, 0.1376, 0.7656], ["O", 0.769, 0.4936, 0.5266], ["O", 0.9999, 0.9177, 0.6162], ["O", 0.9254, 0.3048, 0.9675], ["O", 0.6438, 0.6265, 0.4278], ["O", 0.3533, 0.9812, 0.6889], ["O", 0.0892, 0.3262, 0.5179], ["O", 0.9347, 0.4985, 0.7434], ["O", 0.8761, 0.8849, 0.9808], ["O", 0.7081, 0.9057, 0.5267], ["Ca", 0.6215, 0.0639, 0.7474], ["La", 0.608, 0.4907, 0.8449], ["La", 0.9809, 0.5358, 0.819], ["O", 0.3152, 0.0522, 0.9428], ["La", 0.3713, 0.6826, 0.5793], ["O", 0.3005, 0.2037, 0.8568], ["O", 0.9477, 0.5796, 0.884], ["Ca", 0.0013, 0.3835, 0.9108], ["O", 0.6242, 0.6448, 0.9792], ["O", 0.7904, 0.2411, 0.4559], ["O", 0.8565, 0.6808, 0.6166], ["O", 0.6108, 0.1617, 0.5138], ["La", 0.3561, 0.2635, 0.9183], ["La", 0.9688, 0.4927, 0.5062], ["O", 0.0163, 0.514, 0.573], ["O", 0.5091, 0.0116, 0.8754], ["O", 0.6996, 0.1901, 0.7904], ["O", 0.4719, 0.3731, 0.811], ["La", 0.4087, 0.3497, 0.7462], ["La", 0.2742, 0.6633, 0.6776], ["Ca", 0.8263, 0.504, 0.5908], ["Ca", 0.8283, 0.2387, 0.8391], ["Ca", 0.7129, 0.218, 0.657], ["Ca", 0.1418, 0.6925, 0.9022], ["La", 0.9052, 0.0665, 0.7552], ["O", 0.2597, 0.5966, 0.9476], ["O", 0.8395, 0.7519, 0.7044], ["O", 0.1989, 0.7967, 0.5435], ["Ca", 0.59, 0.0141, 0.5695], ["O", 0.5015, 0.9852, 0.4548], ["O", 0.0031, 0.9886, 0.4619], ["O", 0.2459, 0.43, 0.778], ["O", 0.9274, 0.7314, 0.7916], ["Ca", 0.1371, 0.1659, 0.4862], ["O", 0.2612, 0.5553, 0.6173], ["O", 0.6748, 0.5218, 0.7259], ["O", 0.7581, 0.4807, 0.9473], ["O", 0.3446, 0.7558, 0.8762], ["O", 0.0614, 0.3585, 0.8477], ["Ca", 0.403, 0.8634, 0.4965], ["La", 0.5801, 0.5084, 0.6695], ["La", 0.8242, 0.8591, 0.6442], ["O", 0.2755, 0.7641, 0.4564], ["O", 0.3242, 0.5075, 0.5368], ["La", 0.3843, 0.1669, 0.6603], ["O", 0.7902, 0.4399, 0.8136], ["La", 0.2719, 0.9817, 0.5728], ["O", 0.731, 0.0502, 0.9562], ["O", 0.0062, 0.7161, 0.9513], ["O", 0.4274, 0.0632, 0.6063], ["O", 0.6307, 0.6716, 0.8828], ["La", 0.3424, 0.6952, 0.8025], ["O", 0.0985, 0.1195, 0.9739], ["O", 0.9792, 0.244, 0.767], ["O", 0.2444, 0.2524, 0.6171], ["O", 0.9399, 0.7032, 0.5156], ["O", 0.1119, 0.5004, 0.686], ["O", 0.9281, 0.4627, 0.4411], ["La", 0.7324, 0.2655, 0.936], ["La", 0.8115, 0.6886, 0.9164], ["La", 0.5246, 0.1796, 0.83], ["O", 0.6883, 0.8976, 0.7763], ["La", 0.9911, 0.8805, 0.8348], ["O", 0.6383, 0.1207, 0.4156], ["Ca", 0.0444, 0.7693, 0.7389], ["O", 0.4425, 0.8771, 0.5602], ["O", 0.5282, 0.2106, 0.9577], ["La", 0.7254, 0.7152, 0.5081], ["La", 0.731, 0.0314, 0.4782], ["O", 0.173, 0.6128, 0.8375], ["O", 0.1058, 0.9023, 0.8904], ["La", 0.7349, 0.7059, 0.7612], ["O", 0.493, 0.6855, 0.6388], ["Ca", 0.0874, 0.8114, 0.4906], ["Ca", 0.1022, 0.1783, 0.8224], ["La", 0.269, 0.4206, 0.8422], ["La", 0.9443, 0.009, 0.9225], ["O", 0.9342, 0.0662, 0.8227], ["Ca", 0.4324, 0.1585, 0.4843], ["O", 0.7641, 0.8224, 0.4495], ["O", 0.0801, 0.7442, 0.6756], ["La", 0.4504, 0.6455, 0.9191], ["O", 0.1879, 0.3734, 0.9345], ["O", 0.4279, 0.4578, 0.8872], ["O", 0.4985, 0.6839, 0.5058], ["O", 0.6666, 0.9843, 0.6308], ["O", 0.3932, 0.5015, 0.6965], ["O", 0.8534, 0.8679, 0.8857], ["Ca", 0.4733, 0.8885, 0.6417], ["O", 0.0642, 0.9651, 0.7257], ["La", 0.1872, 0.3967, 0.572], ["La", 0.2936, 0.9817, 0.7574], ["La", 0.138, 0.9334, 0.6631], ["O", 0.1727, 0.9906, 0.8127]]}, "structure_after_r2scan": {"lattice_angstrom": [[11.361, 0.0, 0.0], [0.0, 11.361, 0.0], [0.0, 0.0, 34.755]], "sites_fractional": [["Ge", 0.0204, 0.0064, 0.4116], ["Ge", 0.2322, 0.2371, 0.4084], ["Ge", 0.0117, 0.5155, 0.4039], ["Ge", 0.2293, 0.7197, 0.4103], ["Ge", 0.5162, 0.0115, 0.4039], ["Ge", 0.7426, 0.2288, 0.4112], ["Ge", 0.5422, 0.5063, 0.4102], ["Ge", 0.7279, 0.7391, 0.4074], ["Ge", 0.1267, 0.3763, 0.3667], ["Ge", 0.3735, 0.1286, 0.368], ["Ge", 0.1293, 0.8695, 0.3698], ["Ge", 0.3811, 0.6133, 0.3723], ["Ge", 0.641, 0.3709, 0.3678], ["Ge", 0.8795, 0.1169, 0.3706], ["Ge", 0.6202, 0.869, 0.3646], ["Ge", 0.8756, 0.634, 0.3675], ["Ge", 0.9986, 0.2473, 0.3278], ["Ge", 0.2512, 0.9987, 0.3276], ["Ge", 0.0011, 0.7541, 0.3265], ["Ge", 0.2544, 0.4992, 0.3271], ["Ge", 0.5024, 0.2528, 0.3275], ["Ge", 0.7513, 0.9992, 0.3272], ["Ge", 0.4926, 0.7437, 0.3269], ["Ge", 0.7554, 0.5032, 0.3266], ["Ge", 0.125, 0.125, 0.286], ["Ge", 0.375, 0.375, 0.286], ["Ge", 0.125, 0.625, 0.286], ["Ge", 0.375, 0.875, 0.286], ["Ge", 0.625, 0.125, 0.286], ["Ge", 0.875, 0.375, 0.286], ["Ge", 0.625, 0.625, 0.286], ["Ge", 0.875, 0.875, 0.286], ["Ge", 0.0, 0.0, 0.2452], ["Ge", 0.25, 0.25, 0.2452], ["Ge", 0.0, 0.5, 0.2452], ["Ge", 0.25, 0.75, 0.2452], ["Ge", 0.5, 0.0, 0.2452], ["Ge", 0.75, 0.25, 0.2452], ["Ge", 0.5, 0.5, 0.2452], ["Ge", 0.75, 0.75, 0.2452], ["Ge", 0.125, 0.375, 0.2043], ["Ge", 0.375, 0.125, 0.2043], ["Ge", 0.125, 0.875, 0.2043], ["Ge", 0.375, 0.625, 0.2043], ["Ge", 0.625, 0.375, 0.2043], ["Ge", 0.875, 0.125, 0.2043], ["Ge", 0.625, 0.875, 0.2043], ["Ge", 0.875, 0.625, 0.2043], ["Ge", 0.0, 0.25, 0.1634], ["Ge", 0.25, 0.0, 0.1634], ["Ge", 0.0, 0.75, 0.1634], ["Ge", 0.25, 0.5, 0.1634], ["Ge", 0.5, 0.25, 0.1634], ["Ge", 0.75, 0.0, 0.1634], ["Ge", 0.5, 0.75, 0.1634], ["Ge", 0.75, 0.5, 0.1634], ["Ge", 0.125, 0.125, 0.1226], ["Ge", 0.375, 0.375, 0.1226], ["Ge", 0.125, 0.625, 0.1226], ["Ge", 0.375, 0.875, 0.1226], ["Ge", 0.625, 0.125, 0.1226], ["Ge", 0.875, 0.375, 0.1226], ["Ge", 0.625, 0.625, 0.1226], ["Ge", 0.875, 0.875, 0.1226], ["Ge", 0.0061, 0.9936, 0.0813], ["Ge", 0.244, 0.2575, 0.0819], ["Ge", 0.9982, 0.5014, 0.0794], ["Ge", 0.255, 0.748, 0.0789], ["Ge", 0.4939, 0.0049, 0.0814], ["Ge", 0.7482, 0.2512, 0.082], ["Ge", 0.4928, 0.5072, 0.0815], ["Ge", 0.7493, 0.7502, 0.0829], ["Ge", 0.1239, 0.3776, 0.0368], ["Ge", 0.3575, 0.1272, 0.0409], ["Ge", 0.1305, 0.8738, 0.035], ["Ge", 0.3571, 0.6074, 0.0359], ["Ge", 0.6196, 0.3785, 0.0421], ["Ge", 0.8741, 0.1197, 0.0451], ["Ge", 0.6216, 0.8755, 0.0439], ["Ge", 0.866, 0.6244, 0.0394], ["Ge", 0.0041, 0.2281, 0.0036], ["Ge", 0.2239, 0.0332, 0.9913], ["Ge", 0.974, 0.7654, 0.9991], ["Ge", 0.229, 0.4531, 0.9777], ["Ge", 0.4693, 0.2726, 0.0052], ["Ge", 0.7617, 0.985, 0.0049], ["Ge", 0.511, 0.7354, 0.0063], ["Ge", 0.7175, 0.5184, 0.9987], ["O", 0.5046, 0.4293, 0.4527], ["O", 0.2608, 0.03, 0.5107], ["O", 0.2759, 0.2679, 0.4558], ["O", 0.3784, 0.3834, 0.9809], ["Ca", 0.5128, 0.9897, 0.941], ["O", 0.1158, 0.6161, 0.4278], ["O", 0.215, 0.7432, 0.7493], ["O", 0.7269, 0.3919, 0.6486], ["O", 0.1205, 0.1287, 0.4202], ["O", 0.4959, 0.2641, 0.6784], ["O", 0.4702, 0.8083, 0.9635], ["La", 0.745, 0.3388, 0.754], ["La", 0.2742, 0.9473, 0.8686], ["O", 0.5243, 0.6453, 0.8065], ["Ca", 0.6221, 0.3282, 0.4963], ["O", 0.2333, 0.7951, 0.6264], ["Ca", 0.9865, 0.6869, 0.5781], ["La", 0.3341, 0.5308, 0.4788], ["O", 0.3698, 0.8701, 0.8088], ["Ca", 0.0589, 0.3439, 0.7369], ["O", 0.217, 0.2316, 0.7092], ["Ca", 0.5555, 0.8291, 0.8362], ["La", 0.8899, 0.5491, 0.6799], ["O", 0.6214, 0.2688, 0.8776], ["Ca", 0.2101, 0.3709, 0.662], ["O", 0.8662, 0.1829, 0.9018], ["O", 0.7341, 0.1304, 0.7136], ["O", 0.4082, 0.1131, 0.768], ["O", 0.7187, 0.4668, 0.5281], ["O", 0.9591, 0.8901, 0.6159], ["O", 0.9131, 0.2943, 0.9702], ["O", 0.639, 0.6207, 0.4288], ["O", 0.3117, 0.9522, 0.6894], ["O", 0.0424, 0.2864, 0.5202], ["O", 0.8969, 0.4797, 0.7459], ["O", 0.8707, 0.8842, 0.9852], ["O", 0.6391, 0.8737, 0.5213], ["Ca", 0.5818, 0.0419, 0.7482], ["La", 0.5764, 0.4721, 0.8458], ["La", 0.9538, 0.5119, 0.8198], ["O", 0.3037, 0.0377, 0.9477], ["La", 0.3279, 0.6477, 0.5789], ["O", 0.2862, 0.1851, 0.8624], ["O", 0.9287, 0.5612, 0.8863], ["Ca", 0.9863, 0.3664, 0.9129], ["O", 0.6204, 0.6371, 0.9834], ["O", 0.7668, 0.2488, 0.4606], ["O", 0.8147, 0.6518, 0.617], ["O", 0.5745, 0.1366, 0.5151], ["La", 0.3497, 0.2583, 0.9204], ["La", 0.917, 0.443, 0.5064], ["O", 0.9679, 0.4785, 0.5725], ["O", 0.4862, 0.9917, 0.8771], ["O", 0.6649, 0.1664, 0.7926], ["O", 0.4369, 0.3563, 0.8116], ["La", 0.3654, 0.3161, 0.747], ["La", 0.2327, 0.6347, 0.6774], ["Ca", 0.7785, 0.4766, 0.592], ["Ca", 0.7965, 0.2182, 0.841], ["Ca", 0.6704, 0.1997, 0.6591], ["Ca", 0.1203, 0.6764, 0.9031], ["La", 0.8603, 0.0404, 0.7575], ["O", 0.2387, 0.5844, 0.9518], ["O", 0.7943, 0.7241, 0.7047], ["O", 0.1499, 0.7603, 0.5435], ["Ca", 0.5412, 0.9822, 0.5703], ["O", 0.4856, 0.9699, 0.4521], ["O", 0.9945, 0.9685, 0.46], ["O", 0.1954, 0.3748, 0.7809], ["O", 0.8952, 0.7095, 0.7953], ["Ca", 0.1092, 0.1391, 0.4864], ["O", 0.2194, 0.521, 0.6174], ["O", 0.6298, 0.4982, 0.7299], ["O", 0.748, 0.4684, 0.9518], ["O", 0.3162, 0.7409, 0.8798], ["O", 0.0353, 0.3368, 0.851], ["Ca", 0.4091, 0.8346, 0.4964], ["La", 0.5354, 0.4841, 0.6728], ["La", 0.7836, 0.8309, 0.6442], ["O", 0.2675, 0.7505, 0.4582], ["O", 0.2808, 0.4788, 0.5353], ["La", 0.3391, 0.1363, 0.6591], ["O", 0.7602, 0.4175, 0.8168], ["La", 0.2259, 0.9424, 0.5701], ["O", 0.716, 0.0417, 0.9598], ["O", 0.9874, 0.7082, 0.9533], ["O", 0.379, 0.0279, 0.6063], ["O", 0.608, 0.6471, 0.8866], ["La", 0.3146, 0.6786, 0.8045], ["O", 0.0892, 0.112, 0.9784], ["O", 0.9327, 0.2234, 0.7694], ["O", 0.1997, 0.2274, 0.6177], ["O", 0.9018, 0.664, 0.5133], ["O", 0.0715, 0.4732, 0.6868], ["O", 0.9385, 0.448, 0.4407], ["La", 0.7149, 0.2561, 0.9377], ["La", 0.791, 0.6684, 0.9172], ["La", 0.4932, 0.1591, 0.8316], ["O", 0.6602, 0.88, 0.777], ["La", 0.9658, 0.8636, 0.8359], ["O", 0.6292, 0.1151, 0.4191], ["Ca", 0.0109, 0.7433, 0.7416], ["O", 0.3991, 0.8394, 0.5613], ["O", 0.5162, 0.2003, 0.9619], ["La", 0.6885, 0.6791, 0.5038], ["La", 0.6991, 0.0105, 0.4809], ["O", 0.1488, 0.5902, 0.8382], ["O", 0.0822, 0.8883, 0.8921], ["La", 0.7029, 0.6825, 0.7628], ["O", 0.443, 0.6512, 0.6416], ["Ca", 0.055, 0.7709, 0.4871], ["Ca", 0.0663, 0.1653, 0.819], ["La", 0.2403, 0.3968, 0.8432], ["La", 0.9242, 0.9947, 0.9225], ["O", 0.9021, 0.0478, 0.8258], ["Ca", 0.4, 0.13, 0.4832], ["O", 0.7535, 0.8151, 0.4504], ["O", 0.0375, 0.7185, 0.6786], ["La", 0.4274, 0.6358, 0.9211], ["O", 0.1751, 0.356, 0.9403], ["O", 0.4025, 0.4451, 0.8902], ["O", 0.4701, 0.6462, 0.5053], ["O", 0.6218, 0.9448, 0.6296], ["O", 0.3472, 0.4732, 0.6997], ["O", 0.8309, 0.8528, 0.8887], ["Ca", 0.4268, 0.8564, 0.6414], ["O", 0.0227, 0.9383, 0.729], ["La", 0.1438, 0.3671, 0.5722], ["La", 0.256, 0.958, 0.7574], ["La", 0.0944, 0.9047, 0.6635], ["O", 0.1427, 0.9791, 0.8146]]}, "definitions": "The barrier for holes is the channel's valence edge less the insulator's, and that for electrons is the insulator's conduction edge less the channel's. By our own rule, the glass's valence edge passes over one filled level for every 20 anions, which in oxides usually puts it 0.2 to 0.7 eV under the highest, and with nitrogen can put it further. Its conduction edge passes over up to as many empty levels that are spread over fewer than ten atoms.", "run_times": ["r²SCAN and HSE06 on the channel's crystal in our DFT code (8 atoms): 44 s on 16 vCPUs (Intel Xeon).", "melt, quench and vibrations of the glass with PET-MAD, 6 runs (99 atoms): 762 to 4,415 s each on 4 vCPUs (AMD EPYC, Intel Xeon).", "r²SCAN relaxation of the glass in our DFT code, 6 runs (99 atoms): 246 to 858 s each on 16 vCPUs (AMD EPYC, Intel Xeon).", "levels of the glass in our DFT code, once with HSE06 and twice with dielectric-dependent PBE0, 6 runs (99 atoms): 327 to 1,084 s each on 16 vCPUs (AMD EPYC, Intel Xeon).", "melt and quench of the insulator on the channel with PET-MAD, 10 runs (219 atoms): 725 to 1,985 s each on 16 vCPUs (AMD EPYC, Intel Xeon).", "r²SCAN relaxation of the stack in our DFT code, 10 runs (219 atoms): 311 to 862 s each on 16 vCPUs (AMD EPYC, Intel Xeon)."]}